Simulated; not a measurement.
{"film": "amorphous In–Zn oxide (In:Zn = 1:3)", "defect": "a proton", "series": "Protons in whole cells of amorphous In–Ga–Zn oxides, from film to film", "method": "Plane-wave PAW DFT in our DFT code, at the one k-point (¼, ¼, ¼) and at the film's own fixed lattice. r²SCAN found the structures, with the middle of a smooth cutoff at 330 eV in the searches and then at 540 eV. HSE06, DD-PBE0 and HISS are single points at those structures, at 510 eV. DD-PBE0 has 1/ε∞ = 0.252 of exact exchange, by the film's calculated ε∞, and HISS is a double range-separated hybrid. An even number of electrons was relaxed without spin, and then tested for a lower magnetic state in r²SCAN, but not in the hybrids. \"HSE06, relaxed\" has each structure converged again in HSE06. The search alone was at the k-point (½, ½, ½). A site is named by the metals about its O in the perfect film. The proton was relaxed from three starts on every O, and from more on the lower ones, with no anneal of the film. The hydride was relaxed in holes throughout the cell, and again about the lowest. A minimum or a hop wasn't kept if its atoms that move over 0.5 Å are 20 or more, and form a chain across the cell, and so join their own images. A glass can relax for good when it's disturbed. So at low or limiting minima the defect was undone and the film relaxed, and any gain of over 0.05 eV was added back there, and at each minimum that is nearer to that film than to the first. That test can miss a gain, so a low site may still owe some of its depth to one. It can also find a gain that a form hadn't taken, which puts that form too high. H⁻ was also searched at a few single sites of the same cell, at (¼, ¼, ¼) and with its hops. The lowest of those forms count too where, after tests for a chain and for a gain, they lie clearly under the others in r²SCAN or in a hybrid's single point. At −1, H was also searched throughout the cell as a hydroxyl beside two electrons that metals trap, mostly by drawing two metals together as the O between them made way. That search was at (¼, ¼, ¼), and passed over any form whose undoing left the glass itself lower. Each such form has its own correction for images. It had no hops, so how fast it arises is unknown. Hops between those minima were then tried in rounds, the likeliest to carry the flow first, by nudged elastic bands or from guessed saddles, and each saddle was converged and relaxed down both sides. It gets the lesser of their gains, and lies no lower than either. A converged elastic band also joins its own ends, at its top, and a low one that failed to was run longer, with twice the images. A band can step over a narrow saddle or a gain, or pass through a minimum or a hop that spans the cell, and so may join its ends too low. The search paired only minima whose O lie within 3.5 Å in the perfect film, and tried at most two hops between two O. But the film can shift two O together, so a last stage also allowed pairs whose O lie further apart, and any hop that was guessed to be low. It tried those that were likely to lower the way across, in up to six rounds. The long-range barrier is the top of the lowest way that was found from a site to its own periodic image, over the cell's lowest site, without the zero-point energy. The diffusivity D is that of one defect in equilibrium on the whole periodic network, as the mean of three axes. The search aims at the lowest way in any direction, so D is often that of one channel, which repeats from cell to cell. Rates are from harmonic transition-state theory with quantum modes and no thermal expansion, times Skodje and Truhlar's tunnelling factor for a parabolic barrier. A prefactor is one saddle's rate divided by exp(−barrier/kT), so it includes the zero-point energy, which the barrier leaves out. Every method's rate has r²SCAN's prefactor, in which any other mode within 15 cm⁻¹ of zero counts as 15. The modes are the whole cell's, at the search's settings. A site's share of the time includes its vibrations' free energy, and a rate from the lowest site counts only for that site's share. Only the sites and saddles that matter most were converged at 540 eV, and have their own hybrids and modes. The rest keep the search's energies, moved as those moved on average, though a hybrid can reorder them by a few tenths of an eV. A linear fit of ours, of the hybrids' energies to interatomic distances, then picked any further minima of charge +1 that a hybrid might put under the lowest, and up to three of those were converged too. One was passed over if it lay in another relaxed film, or if its own or a neighbour's undoing showed a gain in r²SCAN, or by that fit one of over half its depth in a hybrid. No value is the fit's. It also picked saddles to converge, where their assumed heights made a hybrid's way across seem too low or too high. A step's free energy is never taken as lower than that of either end. Where unconverged minima more than halved D in that way, the weightiest were converged too. A missed hop would make D too low, and a missed deeper site too high. A real film also has rarer and deeper sites than one cell, and other defects that trap, so fewer defects should move more slowly there. A formation energy has the Fermi level at the same method's conduction edge, with the atoms at rest, counts O from ½O₂ and H from ½H₂, and has Kumagai and Oba's correction for a charge's images, as the mean over the cell's converged structures at that charge. The level is the Fermi level at which the lowest forms that were found at the two charges tie, wherever they lie in the cell. It's counted from that edge, so one in the gap is negative. D at the edge is for the Fermi level at the conduction edge, if the proton freely becomes the cell's lowest hydride or, where that was searched, its lowest hydroxyl beside two trapped electrons, which are assumed not to move. It counts H's own three modes in each. A hydride can in fact hop, which may raise it by several decades where the (+1/−1) level is in the gap, while a lower form at −1 would lower it. In, Ga and Zn count as bonded to O within 2.65, 2.35 and 2.5 Å, and to H within 2.45, 2.2 and 2.25. A bond to O is broken or made if it passes that by 0.15 Å on both sides.", "film's_making": "The film is modelled by 7 cubic, periodic and stoichiometric cells of 153 atoms, with no surface and no hydrogen of their own. A learned potential cooled each from a melt, at 30 K/ps from 1,900 to 700 K, at no pressure. Most compositions were cooled more slowly, but those like this one then tend to crystallise. 3 more of this film's cells were dropped for beginning to crystallise. r²SCAN relaxed the cells to zero pressure, though a cube keeps a shear stress of about 1 GPa, and aged them: it put a vacancy (neutral, and +2) or a proton at each O, or a hydride beside each metal atom, relaxed, undid that and relaxed again, and kept any form that was over 0.04 eV lower with no O–O or metal–metal bond. A wider search can still find lower ones. A sputtered or ALD film isn't made so, and its structure may differ.", "known_errors": "In six cells of different compositions, r²SCAN's search went on with more starts at every O and about 70% more hops, but within its limits on which minima it pairs. That moved the barrier by at most 0.04 eV (3%), and D at 300 °C by at most 0.4 of a decade. An anneal by a learned potential, of 32 ps at up to 900 K, then led to a deeper site in two, by 0.12 and 0.18 eV (9 and 15% of the barrier, and about a decade in D), or in all six, by up to 0.5, if changes that span the cell count. In 14 cells the lowest site and the two weightiest saddles were converged again in a cell eight times as large, in r²SCAN at the lower cutoff and with no new search. The heights of 27 saddles moved by 0.12 eV (root mean square; 9% of the mean barrier), and by up to 0.3, while 1 didn't converge. None of those cells was of lowered density. Some of a site's depth in a hybrid may be a gain of the film's that r²SCAN lacks. The remaining tests were of single hops in such films. At the full cutoff and with opposite finite differences, 12 hops' r²SCAN prefactors moved by 0.08 of a decade (root mean square; 20%), but the harmonic approximation itself wasn't tested. At the same structures, 31 r²SCAN barriers differed in VASP by 0.05 eV (root mean square; 6%). Against the RPA at the same structures, 36 barriers of defects with H were on average 12% lower in r²SCAN, and 7 to 8% in HSE06 and DD-PBE0, while HISS's scattered by 12%. For 24 of bare vacancies, the root mean square difference was 5% in HSE06 and DD-PBE0, 10% in r²SCAN and 14% in HISS.", "lab_check": "For H⁺ in crystalline In₂O₃, HSE06's diffusivity at 450 °C was 6 times the measured one, within our bar of 30 times, but its activation energy was 44% (0.21 eV) too high, which misses our bar of 25%. In amorphous InGaZnO₄, HSE06's diffusivity (a geometric mean of eight cells) was off from four measured ones by a factor of 12 (from the logarithms' root mean square), within the bar of 30, being about 12 times too low at 100 °C and 19 times too high at 400. Its activation energy was 54% (0.44 eV) over the slope through those four, which misses the bar of 25%, and the other methods' were 46 to 68% over. The search was widened after the first comparison, in which HSE06 had a factor of 14 and 61%. The four are from one study, by way of a later paper's figure, of films rich in H whose ratio we took to be 1:1:1, and don't lie on one line: deuterium's slope up to 200 °C is 0.89 eV, and H's from 300 °C is 1.29. In crystalline ZnO, where we set no bar as measured slopes disagree, HSE06's diffusivity at 300 °C was about 85 times two measured ones, which traps may lower. Models of films' anneals and transistors' drift that were built on like calculations have missed their tests against measurements.", "cell": {"name": "cell 6", "atoms": "In18 Zn54 O81", "side_Å": 12.46, "film's_density_g/cm³": 6.03, "defects_per_cm³": "5e+20"}, "search": "372 relaxations and 364 tried hops (4 of them in the last stage) gave 315 minima and 286 saddles that were kept. Of those, 7 sites and 13 tops were converged at 540 eV and kept, which in r²SCAN at 300 °C have 100% of the defect's time and 69% of the resistance. The main ones are given.", "lowest_sites": [{"site": "O 120 (Zn4)", "hydrogen": [{"nearest_O_Å": 1.011, "next_O_Å": 1.64, "between_those_O_Å": 2.63, "nearest_O's_metals": "Zn at 1.96 Å (4 O), Zn at 2.03 Å (4 O), Zn at 2.12 Å (4 O)", "Bader_charge_e": 0.63}], "film's_change": {"furthest_move": "O by 1.17 Å", "move_over_0.5_Å": "6 O, 5 Zn and 1 In", "bonds_broken": "1 In–O and 4 Zn–O", "bonds_made": "2 In–O and 5 Zn–O"}, "over_the_lowest_eV": {"r²SCAN": 0.0, "HSE06": 0.0, "DD-PBE0": 0.0, "HISS": 0.11, "HSE06, relaxed": 0.0}, "share_of_the_defect's_time_in_r²SCAN": {"100 °C": "97%", "400 °C": "85%"}}, {"site": "O 98 (InZn2)", "hydrogen": [{"nearest_O_Å": 1.0, "next_O_Å": 1.65, "between_those_O_Å": 2.62, "nearest_O's_metals": "Zn at 1.94 Å (4 O), In at 2.07 Å (6 O)", "Bader_charge_e": 0.62}], "film's_change": {"furthest_move": "Zn by 2.53 Å", "move_over_0.5_Å": "3 Zn, 3 In and 3 O", "bonds_broken": "2 In–O and 6 Zn–O", "bonds_made": "4 In–O and 6 Zn–O"}, "over_the_lowest_eV": {"r²SCAN": 0.06, "HSE06": 0.05, "DD-PBE0": 0.05, "HISS": 0.0, "HSE06, relaxed": 0.05}, "share_of_the_defect's_time_in_r²SCAN": {"100 °C": "0%", "400 °C": "0%"}}], "lowest_way_across_in_r²SCAN": {"steps": 20, "sites": "O 114 (InZn2), O 98 (InZn2), O 100 (Zn4), O 144 (InZn3), O 120 (Zn4), O 84 (Zn4), O 104 (Zn4), O 80 (InZn3), O 101 (InZn3), O 73 (Zn3), O 148 (InZn3), O 114 (InZn2)"}, "limiting_steps": [{"step": "the proton turns on its O", "top": "a saddle", "sites": ["In2Zn2"], "H_moves_Å": 2.31, "film's_change": {"furthest_move": "O by 0.38 Å"}, "hydrogen": [{"nearest_O_Å": 0.958, "next_O_Å": 2.05, "between_those_O_Å": 2.81, "nearest_O's_metals": "In at 2.08 Å (6 O), In at 2.22 Å (6 O)", "Bader_charge_e": 0.55}], "atoms_within_3.5_Å_of_the_moving_H_xyz": "H 0.00 0.00 0.00; O 0.47 -0.60 -0.59; O 0.03 0.35 2.02; Zn -0.59 1.77 0.93; O -1.96 1.13 -0.21; Zn -0.86 -1.50 1.57; In 2.55 -0.63 -0.46; In -0.36 -2.59 -1.12; O -2.21 -1.98 0.16; O 0.66 3.00 0.21; In -1.70 0.79 -2.50; O -1.26 -1.40 -2.68; O -0.01 -3.18 0.97; O 0.11 1.70 -2.96; O 2.62 -1.40 1.72; In 2.12 0.43 2.70; In -3.47 -0.29 0.22; O 3.26 1.07 0.64", "imaginary_wavenumber_cm⁻¹": 400, "over_the_lowest_site_eV": {"r²SCAN": 1.57, "HSE06": 1.56, "DD-PBE0": 1.56, "HISS": 1.48, "HSE06, relaxed": 1.56}, "prefactor_from_r²SCAN's_lowest_site_THz": {"100 °C": 20.0, "200 °C": 29.0, "300 °C": 37.0, "400 °C": 43.0}, "share_of_the_network's_resistance_in_r²SCAN": {"100 °C": "49%", "400 °C": "8%"}, "sets_the_barrier_in": ["HSE06", "DD-PBE0", "HSE06, relaxed"]}, {"step": "the proton turns on its O", "top": "a saddle", "sites": ["Zn3"], "H_moves_Å": 2.53, "film's_change": {"furthest_move": "O by 0.55 Å", "move_over_0.5_Å": "1 O"}, "hydrogen": [{"nearest_O_Å": 0.962, "next_O_Å": 2.31, "between_those_O_Å": 2.99, "nearest_O's_metals": "Zn at 1.93 Å (4 O), Zn at 1.97 Å (4 O)", "Bader_charge_e": 0.55}], "atoms_within_3.5_Å_of_the_moving_H_xyz": "H 0.00 0.00 0.00; O -0.82 0.35 -0.36; Zn 0.45 -2.02 -0.42; O 0.24 -1.73 1.51; Zn -1.02 1.95 0.77; O 2.27 -1.35 -0.40; Zn -2.12 -0.36 -1.59; Zn 2.52 0.44 -1.12; O -0.26 1.41 2.47; Zn -0.78 -0.46 2.72; O 1.18 0.78 -2.58; O 2.07 2.11 -0.24; Zn 0.70 2.46 -1.58; In 2.39 -1.57 1.74; O -0.77 3.34 -0.51; O -0.39 -3.02 -1.67", "imaginary_wavenumber_cm⁻¹": 458, "over_the_lowest_site_eV": {"r²SCAN": 1.61, "HSE06": 1.56, "DD-PBE0": 1.56, "HISS": 1.46, "HSE06, relaxed": 1.56}, "prefactor_from_r²SCAN's_lowest_site_THz": {"100 °C": 6.4, "200 °C": 9.6, "300 °C": 12.0, "400 °C": 15.0}, "share_of_the_network's_resistance_in_r²SCAN": {"100 °C": "8%", "400 °C": "15%"}, "sets_the_barrier_in": ["HISS"]}, {"step": "the proton moves to another O", "top": "a saddle", "sites": ["In2Zn2", "InZn3"], "H_moves_Å": 1.25, "film's_change": {"furthest_move": "O by 0.62 Å", "move_over_0.5_Å": "1 O", "bonds_broken": "1 Zn–O", "bonds_made": "1 Zn–O"}, "hydrogen": [{"nearest_O_Å": 1.205, "next_O_Å": 1.24, "between_those_O_Å": 2.37, "nearest_O's_metals": "Zn at 1.99 Å (4 O), Zn at 2.00 Å (4 O), In at 2.14 Å (6 O)", "Bader_charge_e": 0.58}], "atoms_within_3.5_Å_of_the_moving_H_xyz": "H 0.00 0.00 0.00; O -0.14 0.80 0.89; O 0.03 -0.33 -1.19; Zn -0.65 1.62 -0.85; Zn -1.62 -1.59 0.42; In 1.88 0.78 1.60; O 2.27 -1.11 0.65; In 2.10 -0.34 -1.59; Zn -1.06 0.56 2.65; O -0.45 -3.01 -0.19; O -1.71 -1.29 2.24; Zn 1.23 -2.77 0.76; O -2.42 1.43 -1.44; O 2.88 1.37 -0.51; In -0.74 -2.24 -2.24; O -2.72 -1.75 -1.11; O 0.28 3.25 -1.07", "imaginary_wavenumber_cm⁻¹": 954, "over_the_lowest_site_eV": {"r²SCAN": 1.56, "HSE06": 1.5, "DD-PBE0": 1.5, "HISS": 1.41, "HSE06, relaxed": 1.5}, "prefactor_from_r²SCAN's_lowest_site_THz": {"100 °C": 100.0, "200 °C": 66.0, "300 °C": 51.0, "400 °C": 42.0}, "share_of_the_network's_resistance_in_r²SCAN": {"100 °C": "7%", "400 °C": "7%"}}, {"step": "the proton moves to another O", "top": "a saddle", "sites": ["InZn3", "InZn2"], "H_moves_Å": 1.4, "film's_change": {"furthest_move": "Zn by 0.39 Å"}, "hydrogen": [{"nearest_O_Å": 1.182, "next_O_Å": 1.26, "between_those_O_Å": 2.42, "nearest_O's_metals": "Zn at 1.98 Å (4 O), Zn at 2.01 Å (4 O), In at 2.10 Å (6 O)", "Bader_charge_e": 0.59}], "atoms_within_3.5_Å_of_the_moving_H_xyz": "H 0.00 0.00 0.00; O -0.31 0.85 -0.76; O 0.29 -0.65 1.04; In -0.33 1.86 1.08; Zn -1.40 -0.50 -1.77; Zn 0.70 -2.20 -0.25; Zn 2.24 0.11 0.71; O 0.06 -1.72 -2.04; Zn -1.29 -0.77 2.34; O 2.46 -1.33 -0.60; Zn 0.83 1.98 -1.92; O 1.79 2.09 1.02; O -2.24 1.03 1.80; O -3.06 -0.99 -0.83", "imaginary_wavenumber_cm⁻¹": 797, "over_the_lowest_site_eV": {"r²SCAN": 1.56, "HSE06": 1.5, "DD-PBE0": 1.51, "HISS": 1.48, "HSE06, relaxed": 1.49}, "prefactor_from_r²SCAN's_lowest_site_THz": {"100 °C": 6.9, "200 °C": 4.8, "300 °C": 3.8, "400 °C": 3.2}, "share_of_the_network's_resistance_in_r²SCAN": {"100 °C": "7%", "400 °C": "6%"}, "sets_the_barrier_in": ["r²SCAN"]}], "long-range_barrier_eV": {"r²SCAN": 1.56, "HSE06": 1.56, "DD-PBE0": 1.55, "HISS": 1.47, "HSE06, relaxed": 1.56}, "its_range_across_methods": {"eV": 0.09, "percent_of_their_mean": 6}, "that_barrier_plus_the_lowest_site's_formation_energy_eV": {"r²SCAN": -0.18, "HSE06": 0.07, "DD-PBE0": 0.38, "HISS": 0.4, "HSE06, relaxed": 0.1}, "level_(+1/−1)_between_the_lowest_forms,_with_H⁻_alone_at_−1,_from_the_conduction_edge_eV": {"r²SCAN": 1.42, "HSE06": 1.23, "DD-PBE0": 0.91, "HISS": 0.84, "HSE06, relaxed": 1.2}, "that_level_with_the_lower_of_H⁻_and_a_hydroxyl_beside_two_trapped_electrons_eV": {"r²SCAN": 1.39, "HSE06": 1.2, "DD-PBE0": 0.9, "HISS": 0.84, "HSE06, relaxed": 1.09}, "methods_agree_on_that_one's_sign": true, "note_on_it": "In r²SCAN it rests on a shallow trap, whose electrons the band may take in a larger cell.", "diffusivity": {"100 °C": {"log10_of_D_in_cm²/s": {"r²SCAN": -22.1, "HSE06": -21.9, "DD-PBE0": -21.9, "HISS": -20.1, "HSE06, relaxed": -21.9}, "range_in_decades": 2.1, "log10_of_D_at_the_edge": "the same", "proton's_over_deuteron's_in_r²SCAN": 1.7}, "200 °C": {"log10_of_D_in_cm²/s": {"r²SCAN": -17.7, "HSE06": -17.5, "DD-PBE0": -17.5, "HISS": -16.2, "HSE06, relaxed": -17.5}, "range_in_decades": 1.5, "log10_of_D_at_the_edge": "the same", "proton's_over_deuteron's_in_r²SCAN": 1.7}, "300 °C": {"log10_of_D_in_cm²/s": {"r²SCAN": -14.8, "HSE06": -14.7, "DD-PBE0": -14.7, "HISS": -13.7, "HSE06, relaxed": -14.7}, "range_in_decades": 1.2, "log10_of_D_at_the_edge": "the same", "proton's_over_deuteron's_in_r²SCAN": 1.5}, "400 °C": {"log10_of_D_in_cm²/s": {"r²SCAN": -12.8, "HSE06": -12.7, "DD-PBE0": -12.7, "HISS": -11.9, "HSE06, relaxed": -12.7}, "range_in_decades": 0.9, "log10_of_D_at_the_edge": "the same", "proton's_over_deuteron's_in_r²SCAN": 1.5}}, "Arrhenius_fit_of_D": {"activation_energy_eV": {"r²SCAN": 1.55, "HSE06": 1.53, "DD-PBE0": 1.53, "HISS": 1.36, "HSE06, relaxed": 1.53}, "log10_of_D0_in_cm²/s": {"r²SCAN": -1.2, "HSE06": -1.2, "DD-PBE0": -1.3, "HISS": -1.8, "HSE06, relaxed": -1.2}}, "notes": ["The defect was undone at 69 minima of charge +1, and the film gained under 0.05 eV at each."], "run_times": ["rough r²SCAN relaxations of a search, in our DFT code, 75 runs (153 atoms): 41 to 195 s each on 4 vCPUs (AMD EPYC, Intel Xeon).", "rough r²SCAN searches for saddles, from guesses or nudged elastic bands, with their descents, in our DFT code, 120 runs (154 atoms): 665 to 5,227 s each on 4 vCPUs (AMD EPYC, Intel Xeon).", "rough r²SCAN nudged elastic bands with twice the images, and their saddles and descents, in our DFT code, 2 runs (154 atoms): 451 to 815 s each on 8 vCPUs (AMD EPYC).", "rough r²SCAN searches for saddles, from guesses or nudged elastic bands, with their descents, in our DFT code, 4 runs (154 atoms): 212 to 446 s each on 8 vCPUs (AMD EPYC, Intel Xeon).", "r²SCAN relaxation and single point, in our DFT code, 7 runs (154 atoms): 11 to 15 s each on one H200.", "single points in HSE06, DD-PBE0, HISS, with the search for lower states, in our DFT code, 17 runs (154 atoms): 33 to 56 s each on one H200.", "HSE06 relaxation and single point, in our DFT code, 7 runs (154 atoms): 18 to 20 s each on one H200.", "the whole cell's rough r²SCAN force constants, by finite differences, in our DFT code, 17 runs (154 atoms): 92 to 119 s each on one H200.", "r²SCAN saddle search and single point, in our DFT code, 10 runs (154 atoms): 12 to 16 s each on one H200.", "HSE06 saddle search and single point, in our DFT code, 10 runs (154 atoms): 21 to 56 s each on one H200.", "the molecule H₂ in each method, in our DFT code (2 atoms): 55 s on one H200.", "r²SCAN saddle search and single point, in our DFT code, 3 runs (154 atoms): 168 to 349 s each on 8 vCPUs (AMD EPYC, Intel Xeon).", "single points in HSE06, DD-PBE0, HISS, with the search for lower states, in our DFT code, 3 runs (154 atoms): 38 to 40 s each on one H100.", "HSE06 saddle search and single point, in our DFT code, 3 runs (154 atoms): 23 to 33 s each on one H100.", "the whole cell's rough r²SCAN force constants, by finite differences, in our DFT code, 3 runs (154 atoms): 134 to 144 s each on one H100."]}